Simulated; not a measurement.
{"formula": "Ru2RhPt", "space_group": "P4mm", "property": "Bader charges", "method": {"name": "r²SCAN, with Bader's analysis of the density", "program": "our DFT code", "known_error": "In our tests on over 100 crystals, our DFT code's and VASP's mean charges of an element differed by 0.01 e in the median, and by about 0.3 e at most, in perchlorates, where our DFT code's match a calculation with all the electrons."}, "notes": ["Sites are numbered by element in the order of the structure's list, and are given only where an element's atoms differ by 0.05 e or more.", "A Bader charge is not an oxidation state: in a salt it's usually smaller, and in an alloy it also counts how the atoms share the space.", "Our own script averages the atoms' charges, and gives any maximum of the density on a bond between two like atoms of a non-metal or metalloid to those atoms.", "Electrons between the atoms, as in an electride, count as an atom's unless the density has a maximum there.", "The values leave out spin–orbit coupling."], "structure": {"cell": {"a": 2.696, "c": 7.702}, "sites": [["Ru", "1a", 0, 0, 0], ["Ru", "1b", 0.5, 0.5, 0.235], ["Rh", "1a", 0, 0, 0.479], ["Pt", "1b", 0.5, 0.5, 0.7422]], "relaxed_in": "r²SCAN", "starting_structure": "a calculated one from the Alexandria database"}, "values": {"mean_charges_e": {"Ru": 0.15, "Rh": -0.01, "Pt": -0.29}, "charges_of_unlike_sites_e": {"Ru1": 0.19, "Ru2": 0.12}, "mean_basin_volumes_Å3": {"Ru": 13.2, "Rh": 13.8, "Pt": 15.7}}, "ground_state": {"method": "r²SCAN", "program": "our DFT code", "energy_above_hull_meV_per_atom": 26, "magnetic_order": "none"}, "run_times": {"this_property": ["Our DFT code, r²SCAN single point with Bader charges (4 atoms, 3,888 k-points): 30 s on 4 vCPUs (AMD EPYC)."]}}